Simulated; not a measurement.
{"formula": "Cr2CoRh", "space_group": "Pmmm", "property": "plasma frequency and Fermi velocity", "method": {"name": "r²SCAN", "program": "The DFT code and BoltzTraP2 26.3.1", "known_error": "In our tests on 28 metals, its plasma frequencies missed the measured ones by 13% in the median and were mostly too high, most of all in the magnets Fe and FeSn, at 1.7 and 2.6 times the measured."}, "notes": ["BoltzTraP2 interpolated the bands from 3915 irreducible k-points. The sums over the Fermi surface are at 300 K, without spin–orbit coupling, averaged over magnetic domains. The plasma frequency is Drude's, unscreened. All electrons are taken to have one mean free path λ, which isn't calculated. Correlations that make electrons heavier are left out.", "These are the figures of the magnetic order that is given, and can change much with that order.", "The remaining notes are on the crystal's structure and ground state.", "r²SCAN puts the magnetic metals Cr, Fe and Co too low in energy beside many of their compounds, so one that has been made can seem unstable, most of all where that element is among its competing phases.", "r²SCAN can give a metal moments that are too large, or that the real one lacks, and can choose the wrong order.", "r²SCAN's large moments on Cr made several metals' volumes over 5% too large in our tests."], "caution": "The crystal's structure or ground state is in some doubt; see the notes after the results.", "values": {"plasma_frequency_eV": 3.72, "rms_fermi_velocity_1e5_m_per_s": 2.83, "resistivity_times_mean_free_path_1e-16_ohm_m2": 10.8, "lowest_plasma_frequency_eV": 3.07, "highest_plasma_frequency_eV": 4.38, "resistivity_times_mean_free_path_along_best_axis_1e-16_ohm_m2": 7.76, "resistivity_times_mean_free_path_along_worst_axis_1e-16_ohm_m2": 15.5}, "structure": {"cell": {"a": 2.718, "b": 3.544, "c": 5.371}, "sites": [["Cr", "2q", 0, 0, 0.2393], ["Co", "1f", 0.5, 0.5, 0], ["Rh", "1h", 0.5, 0.5, 0.5]], "relaxed_in": "r²SCAN", "starting_structure": "a calculated one from the Alexandria database"}, "ground_state": {"method": "r²SCAN", "program": "dft", "energy_above_hull_meV_per_atom": 122, "magnetic_order": "antiferromagnetic"}, "notes_on_the_results": {"notes": ["The plasma frequency is 4.38 eV along b, 3.60 along a and 3.07 along c, with a root mean square of 3.72. On their own k-mesh, these sums have 0.86 states per eV and atom at the Fermi level.", "The resistivity times λ is 7.76 × 10⁻¹⁶ Ω m² along b, 11.9 along a and 15.5 along c, with a harmonic mean of 10.8.", "The remaining notes are on the crystal's structure and ground state.", "In its magnetic order, a distortion strains the crystal by up to 1.3% and shifts atoms by up to 0.03 Å, which is averaged out in the structure that is given."]}, "run_times": {"this_property": ["r²SCAN single point with band energies, 15 runs (8 atoms, 840 k-points, spin-polarised): from 24 s (bands at 190 k-points) to 50 s (bands at 560 k-points) on 16 vCPUs (AMD EPYC), summing to 7.9 min.", "BoltzTraP2, band interpolation and Boltzmann transport, 3 runs (8 atoms, 16 bands): from 5 s (190 irreducible k-points) to 16 s (1,388 irreducible k-points) on 4 vCPUs (AMD EPYC), summing to 27 s.", "BoltzTraP2, band interpolation and Boltzmann transport (8 atoms, 16 bands, 3,915 irreducible k-points): 38 s on 32 vCPUs (AMD EPYC).", "Together these used 2.5 vCPU-hours."]}}